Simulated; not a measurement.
{"title": "Dissociative adsorption, on bare Si(100), with buckled dimers (p(2×2)): AlMe₂(OiPr) monomer dissociates at its bond to Me", "sort": "dissociative adsorption", "process": "Steps of this sort occur in chemical vapour and atomic layer deposition. These molecules and this surface are one of many combinations that were calculated for comparison, and need not be a working process.", "equation": "AlMe₂(OiPr) → AlMe(OiPr)* + Me*", "notation": "A star marks what is bound to the surface. Me is methyl and OiPr is isopropoxo. AlMe₂(OiPr) arrives as a monomer. Such compounds can form dimers or chains, and the energies leave out what it takes to part those.", "surface": "bare Si(100), with buckled dimers (p(2×2))", "molecules": ["AlMe₂(OiPr), isopropoxodimethylaluminium (DMAI)"], "series": [{"series": "on several surfaces: AlMe₂(OiPr) monomer dissociates at its bond to Me", "what_changes": "the surface", "here": "bare Si(100), with buckled dimers (p(2×2))"}, {"series": "on bare Si(100), with buckled dimers (p(2×2)): a precursor of Al dissociates at its bond to Me", "what_changes": "the rest of the precursor", "here": "AlMe₂(OiPr) monomer"}], "method": {"slab": "The slab was cut from the bulk crystal, with 7 atomic layers and an H-capped back. The lowest 2 layers and their H are held. The cell has r²SCAN+rVV10's own lattice constants. The p(2×2) buckling stands in for the real face's closely related c(4×2). For this record DFT relaxed all but the 32 held atoms of the slab's 72 (Si₅₆H₁₆), in a periodic cell of 10.87 by 10.87 Å at 90° (1.18 nm²) that is 27.5 Å high.", "dft": "Plane-wave PAW DFT in our DFT code, with a cutoff of 540 eV (around which the plane waves fade out), a 2×2 mesh of k-points shifted from Γ by 0.5 and 0.5 of a step, Gaussian smearing of 0.01 eV and a dipole correction. Each gas is one molecule in a box, at the same cutoff. Structures were converged on r²SCAN+rVV10's own forces, to 0.03 eV/Å unless a doubt says otherwise, by our optimiser, in which a learned potential only chooses the next point. Each energy is then a single point with a search for lower electronic states, magnetic ones included. The values in HSE06-D3(BJ), rev-vdW-DF2 and RPBE are such single points on r²SCAN+rVV10's structures, and not those methods' own minima or saddles. RPBE has no dispersion term, so can put a state that dispersion binds, as it does a large adsorbed molecule, far too high.", "search": "Paths were searched with the potential PET-MAD (PET-MAD-S 1.6, learned from r²SCAN without spin), with D3(BJ) added. From 8 choices of reacting atoms it relaxed 221 poses with the bonds half made, tried to climb from 38 of them to saddles, and drove the bonds from 20 other starts, and found 11 paths, repeats included. The choices were of these sorts: with the molecule's Al brought to a Si atom bonded to three Si, and its C to a Si atom bonded to three Si, across the bond between those; with the molecule's Al brought to a Si atom bonded to three Si, and its C to a Si atom bonded to three Si. A second learned potential made 175 further searches for saddles and relaxed 200 poses of the adsorbed gas. The path that is given began as the second potential's proposal. One of the lowest paths was then tried in DFT. A lower path, or another reaction altogether, may exist. Any barrier between the gas and the path's start wasn't searched for in DFT."}, "known_errors": ["This sort of step missed our check against measurements. Against 2 measured activation energies of water's and methanol's sticking on Si(001), with zero-point terms added, r²SCAN+rVV10 was off by 0.45 eV on average (123% of their mean size), and too low in each. On the same structures the error was 0.27 eV (74%) in HSE06-D3(BJ), 0.33 eV (92%) in rev-vdW-DF2, 0.15 eV (40%) in RPBE. An apparent activation energy of sticking is only a rough measure of the saddle's energy from the gas. No precursor was checked.", "In 97 random steps of this kind, searched with one potential, a second search with twice the tries found a path more than 0.1 eV lower, or one with no barrier, in 16, where barriers averaged 0.9 eV. Three slower ones hadn't ended, and neither search can find a mechanism that wasn't among its routes.", "On our structures, mostly of non-metals, VASP's single points repeated 133 of r²SCAN+rVV10's barriers to 0.008 eV on average (1% of their mean size), and 159 reaction energies to 0.012 eV (1%). A finer k-mesh moved such values by under 0.01 eV on average (under 1%), and by 0.17 eV at most.", "Energies are electronic ones, extrapolated to no smearing, with no zero-point, thermal or entropy terms and no spin–orbit coupling. They hold for this slab and coverage, and the slab's size wasn't varied for this case."], "doubts": ["Some of these results are doubtful; see the notes after them."], "reacting_bonds": {"site_and_mechanism": "with the molecule's Al brought to a Si atom bonded to three Si, and its C to a Si atom bonded to three Si, across the bond between those", "bonds_to_form": ["Al73–Si50", "C74–Si53"], "bonds_to_break": ["Al73–C74"], "bonds_free_to_break_or_stay": ["Si50–Si53"]}, "outcome": "No barrier was found along this path. DFT followed it downhill to the reacted state. It starts 0.42 eV below the reactants apart, with the gas's nearest atom 3.4 Å from one of the surface's. The gas can also stay whole, as the adsorbed complex, and the barrier from that is unknown.", "values": [{"quantity": "barrier from the path's start to its end", "definition": "No saddle was found, in r²SCAN+rVV10. The other methods didn't test that.", "eV": {"r²SCAN+rVV10": 0.0}}, {"quantity": "adsorption energy", "definition": "The energy of the adsorbed complex less that of the reactants apart. It's negative where the gas binds, before it reacts. Only places near the reacting sites were searched.", "eV": {"r²SCAN+rVV10": -2.88, "HSE06-D3(BJ)": -2.98, "rev-vdW-DF2": -2.59, "RPBE": -1.46}, "agreement": "The slab's 3 methods with dispersion agree on the sign, and span 0.39 eV, or 14% of r²SCAN+rVV10's value. RPBE, without dispersion, has the same sign as r²SCAN+rVV10."}, {"quantity": "reaction energy", "definition": "The energy of the path's end less that of the reactants apart. It's negative where the step releases energy. The product is the minimum in which this path ends, and may not be the lowest.", "eV": {"r²SCAN+rVV10": -3.48, "HSE06-D3(BJ)": -3.62, "rev-vdW-DF2": -3.13, "RPBE": -1.75}, "agreement": "The slab's 3 methods with dispersion agree on the sign, and span 0.49 eV, or 14% of r²SCAN+rVV10's value. RPBE, without dispersion, has the same sign as r²SCAN+rVV10."}, {"quantity": "reaction energy to the lowest product found", "definition": "The same equation's energy, to the lowest product of a separate search over sites and conformers, which a learned potential proposed and DFT relaxed. No path to that product was calculated. This case's series take this value. Its route or site, before it relaxed: with the molecule's Al brought to a Si atom bonded to three Si, and its C to a Si atom bonded to three Si, across the bond between those. In it Si50 is bonded to Si42, Al73, Si53 and Si41; Si53 is bonded to C78, Si44, Si45 and Si50; Al73 is bonded to O85, C74, Si50 and Si41; C78 is bonded to H81, H79, H80 and Si53.", "eV": {"r²SCAN+rVV10": -3.57, "HSE06-D3(BJ)": -3.7, "rev-vdW-DF2": -3.2, "RPBE": -1.89}, "agreement": "The slab's 3 methods with dispersion agree on the sign, and span 0.50 eV, or 14% of r²SCAN+rVV10's value. RPBE, without dispersion, has the same sign as r²SCAN+rVV10."}], "notes": ["HSE06-D3(BJ)'s values are less sure, since the program warned of the surface before the step, the path's end and the adsorbed complex (dispersion reference change)."], "states": {"about": "All of these are r²SCAN+rVV10's, unless a key names another method. An atom's number is its place in the cell, and a bonded neighbour is any atom within about 1.3 times the sum of the covalent radii, which at a saddle can be a mere contact. Energies count from the surface before the step, with any arriving gas far away. Bader's charges are left out where their basins were doubtful, and on a slab with covalent bonds between like atoms, where their signs can mislead. Löwdin's are on another scale, and are too positive by the electrons that their orbitals miss, as their mean shows. A slab's gap and edges are those of the whole thin slab at its k-points, surface states and underside included, so they aren't the material's own. Those points omit Γ, so they can overstate even the slab's gap, and serve only to compare states. Where a molecule has no bound empty level, its LUMO is a state of its box. The dipole is the whole cell's, and is positive where its positive end is on top.", "in_order": [{"state": "the surface before the step", "is": "a minimum", "lengths_Å": {"Si50–Si53": 2.34}, "bonded_neighbours_Å": {"Si50": "Si53 2.34, Si42 2.38, Si41 2.38", "Si53": "Si45 2.33, Si44 2.33, Si50 2.34"}, "loewdin_charges_e": {"Si50": -0.12, "Si53": 0.24, "mean of all atoms": 0.04}, "gap_eV": {"r²SCAN+rVV10": 0.45, "HSE06-D3(BJ)": 0.81}, "band_edges_from_the_vacuum_eV": {"r²SCAN+rVV10": {"highest_filled": -5.35, "lowest_empty": -4.9}, "HSE06-D3(BJ)": {"highest_filled": -5.51, "lowest_empty": -4.7}}, "dipole_e_Å": -0.23}, {"state": "the arriving gas", "is": "a molecule of AlC₅H₁₃O", "lengths_Å": {"Al73–C74": 1.94}, "bonded_neighbours_Å": {"Al73": "O85 1.70, C74 1.94, C78 1.95", "C74": "H76 1.09, H77 1.09, H75 1.09, Al73 1.94"}, "loewdin_charges_e": {"Al73": 1.27, "C74": -0.89, "mean of all atoms": 0.03}, "homo_lumo_gap_eV": {"r²SCAN+rVV10": 5.97, "HSE06-D3(BJ)": 6.39}}, {"state": "the adsorbed complex", "is": "a minimum off the path, the lowest that was found with the gas whole, which may lie at another site", "energy_eV": -2.88, "lengths_Å": {"Al73–C74": 1.96, "O85–Si53": 1.74, "Al73–Si50": 2.54}, "bonded_neighbours_Å": {"Si50": "Si42 2.35, Si41 2.36, Si53 2.40, Al73 2.54", "Si53": "O85 1.74, Si44 2.36, Si45 2.36, Si50 2.40", "Al73": "O85 1.94, C78 1.96, C74 1.96, Si50 2.54", "C74": "H76 1.09, H75 1.09, H77 1.09, Al73 1.96", "O85": "C83 1.48, Si53 1.74, Al73 1.94"}, "loewdin_charges_e": {"Si50": -0.15, "Si53": 0.52, "Al73": 0.95, "C74": -0.86, "O85": -0.55, "mean of all atoms": 0.04}, "gap_eV": {"r²SCAN+rVV10": 0.61, "HSE06-D3(BJ)": 0.98}, "dipole_e_Å": 0.07, "other_bonds_since_the_reactants": "Si53–O85 formed"}, {"state": "the path's start", "is": "no minimum, but the point from which DFT's free relaxation began, as the potential's search placed it", "energy_eV": -0.42, "lengths_Å": {"Al73–Si50": 3.83, "C74–Si53": 3.74, "Al73–C74": 1.95, "Si50–Si53": 2.35}}, {"state": "the path's end", "is": "a minimum", "energy_eV": -3.48, "lengths_Å": {"Al73–Si50": 2.38, "C74–Si53": 1.89, "Al73–C74": 4.73, "Si50–Si53": 2.41}, "bonded_neighbours_Å": {"Si50": "Si41 2.36, Si53 2.41, Si42 2.43, Al73 2.38", "Si53": "C74 1.89, Si45 2.36, Si44 2.37, Si50 2.41", "Al73": "O85 1.84, C78 1.94, Si50 2.38, Si42 2.79", "C74": "H75 1.09, H77 1.09, H76 1.09, Si53 1.89"}, "loewdin_charges_e": {"Si50": -0.12, "Si53": 0.39, "Al73": 0.9, "C74": -0.72, "mean of all atoms": 0.04}, "gap_eV": {"r²SCAN+rVV10": 0.63, "HSE06-D3(BJ)": 1.0}, "dipole_e_Å": 0.55, "other_bonds_since_the_reactants": "Si42–Al73 and Si55–O85 formed"}]}, "structures": {"about": "Positions in Å of the reacting groups and the atoms that hold them, with the vacuum along +z. The slab is periodic in its plane, so two bonded atoms may be printed a cell apart. The minima and saddles are r²SCAN+rVV10's.", "the path's start": "Si41 4.24 6.79 13.79; Si42 6.80 9.35 13.79; Si44 6.65 4.06 13.77; Si45 9.52 6.94 13.78; Si50 5.90 7.68 15.26; Si53 7.48 6.11 14.53; Si55 8.86 10.16 14.52; Al73 6.84 6.36 18.73; C74 7.89 4.88 18.04; H75 8.24 4.29 18.89; H76 8.79 5.20 17.50; H77 7.33 4.19 17.40; C78 4.95 6.26 19.19; H79 4.49 5.33 18.84; H80 4.37 7.09 18.79; H81 4.82 6.29 20.28; C82 7.83 10.07 19.20; C83 7.45 8.84 20.00; C84 8.18 8.78 21.33; O85 7.77 7.68 19.25; H86 7.59 10.98 19.75; H87 7.30 10.08 18.25; H88 8.91 10.05 18.99; H89 6.37 8.86 20.20; H90 7.91 7.87 21.88; H91 9.26 8.76 21.16; H92 7.94 9.64 21.95", "the path's end": "Si41 4.18 6.78 13.74; Si42 6.90 9.38 13.57; Si44 6.68 4.14 13.76; Si45 9.49 6.92 13.74; Si50 6.03 7.58 14.97; Si53 7.75 5.89 14.94; Si55 8.73 10.20 14.86; Al73 6.10 9.60 16.23; C74 8.24 5.41 16.70; H75 8.63 6.27 17.24; H76 9.04 4.66 16.65; H77 7.39 4.99 17.24; C78 4.74 10.59 17.19; H79 3.75 10.24 16.89; H80 4.78 11.67 17.04; H81 4.82 10.41 18.27; C82 7.96 12.60 17.38; C83 8.14 11.12 17.63; C84 9.54 10.75 18.05; O85 7.76 10.37 16.40; H86 8.15 13.15 18.30; H87 6.94 12.83 17.05; H88 8.67 12.95 16.63; H89 7.42 10.77 18.38; H90 9.66 9.67 18.17; H91 10.27 11.09 17.31; H92 9.77 11.25 18.99"}, "notes_on_the_results": {"doubts": ["The program warned of the lowest product in HSE06-D3(BJ) (dispersion reference change)."]}, "run_times": ["search for the step's paths with the learned potential PET-MAD and D3(BJ) (92 atoms): 3,407 s on 16 vCPUs (AMD EPYC).", "first guesses at the step's saddles with the learned potential PET-MAD and D3(BJ) (92 atoms): 243 s on 16 vCPUs (AMD EPYC).", "searches for saddles and their ends with a learned potential, and not DFT, 3 runs (92 atoms): 20 to 260 s each on one shared H100.", "turning groups about their bonds, with no energies: 4 s on 4 vCPUs (AMD EPYC).", "relaxations with a learned potential, and not DFT, 2 runs (92 atoms): 30 to 46 s each on one shared H100.", "checks of the proposed structures with the learned potential PET-MAD and D3(BJ), 2 runs (92 atoms): 17 to 189 s each on 8 vCPUs (AMD EPYC, Intel Xeon).", "r²SCAN+rVV10 relaxation in our DFT code, with the learned potential PET-MAD choosing the steps, 9 runs (72 to 92 atoms): 41 to 208 s each on 16 vCPUs (AMD EPYC, Intel Xeon).", "r²SCAN+rVV10 single point in our DFT code, with a search for lower electronic states, 11 runs (72 to 92 atoms): 79 to 275 s each on 16 vCPUs (AMD EPYC, Intel Xeon, Intel Xeon 6975P-C).", "r²SCAN+rVV10 relaxation of a molecule in our DFT code, with the learned potential PET-MAD choosing the steps (20 atoms): 46 s on 8 vCPUs (AMD EPYC).", "r²SCAN+rVV10 single point of a molecule in our DFT code, with a search for lower electronic states (20 atoms): 35 s on 8 vCPUs (AMD EPYC).", "r²SCAN+rVV10 search for saddles and their ends in our DFT code, with the learned potential PET-MAD choosing the steps (92 atoms): 512 s on 16 vCPUs (Intel Xeon).", "search for the lowest product with the learned potential PET-MAD and D3(BJ) (92 atoms): 295 s on 16 vCPUs (Intel Xeon).", "rev-vdW-DF2 single point in our DFT code, with a search for lower electronic states, 2 runs (72 to 92 atoms): 72 to 181 s each on 16 vCPUs (Intel Xeon).", "RPBE single point in our DFT code, with a search for lower electronic states, 2 runs (72 to 92 atoms): 56 to 59 s each on 16 vCPUs (AMD EPYC, Intel Xeon).", "HSE06-D3(BJ) single point in our DFT code, with a search for lower electronic states (92 atoms): 17 s on one H100.", "rev-vdW-DF2 single point of a molecule in our DFT code, with a search for lower electronic states (20 atoms): 29 s on 8 vCPUs (AMD EPYC).", "RPBE single point of a molecule in our DFT code, with a search for lower electronic states (20 atoms): 18 s on 8 vCPUs (AMD EPYC).", "HSE06-D3(BJ) single point of a molecule in our DFT code, with a search for lower electronic states (20 atoms): 15 s on one H200.", "HSE06-D3(BJ) single point in our DFT code, with a search for lower electronic states (72 atoms): 23 s on one H200.", "rev-vdW-DF2 single points on 2 structures in our DFT code, with a search for lower electronic states (92 atoms): 148 s on 16 vCPUs (AMD EPYC).", "RPBE single points on 2 structures in our DFT code, with a search for lower electronic states (92 atoms): 151 s on 16 vCPUs (AMD EPYC).", "HSE06-D3(BJ) single points on 2 structures in our DFT code, with a search for lower electronic states (92 atoms): 56 s on one H100.", "r²SCAN+rVV10 force constants by finite differences in our DFT code, 3 runs (72 to 92 atoms): 239 to 1,045 s each on 16 vCPUs (AMD EPYC, Intel Xeon).", "r²SCAN+rVV10 force constants by finite differences in our DFT code (20 atoms): 292 s on 8 vCPUs (AMD EPYC)."]}